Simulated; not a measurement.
{"formula": "ThMn4Al8", "space_group": "I4/mmm", "property": "magnetic ordering temperature, exchange couplings and magnons", "method": {"name": "r²SCAN linear response, with a classical Monte Carlo", "program": "The DFT code and UppASD 6.0.2"}, "notes": ["The spins are turned slightly, with all the electrons free to relax, and the energy is mapped on E = −Σ J e·e over pairs of unit vectors, so a positive J favours parallel spins.", "The model leaves out anisotropy, which can hold a collinear order against a small gain.", "The Curie–Weiss temperature is much rougher than an ordering temperature, and can have the wrong sign where couplings compete.", "A coupling's neighbours are the number of such pairs that an atom of its first site has, on average.", "The values leave out spin–orbit coupling.", "The remaining notes are on the crystal's structure and ground state.", "A non-collinear magnetic order, of which none was calculated, may be lower.", "r²SCAN can give a metal moments that are too large, or that the real one lacks, and can choose the wrong order."], "caution": "Some of these results are doubtful; see the notes after them.", "values": {"neel_temperature_K": null, "mean_field_temperature_K": null, "curie_weiss_temperature_K": 1480, "model_keeps_the_order": false, "magnon_bandwidth_meV": null, "mean_spins_with_what_they_induce_μB": {"Mn": 2.58}, "chief_couplings": [{"pair": "Mn–Mn", "distance_Å": 2.56, "neighbours": 2, "spins": "opposed", "J_meV": 47.8}, {"pair": "Mn–Mn", "distance_Å": 4.5, "neighbours": 4, "spins": "opposed", "J_meV": -18.7}, {"pair": "Mn–Mn", "distance_Å": 5.18, "neighbours": 4, "spins": "parallel", "J_meV": 24.0}, {"pair": "Mn–Mn", "distance_Å": 5.18, "neighbours": 4, "spins": "parallel", "J_meV": 5.0}, {"pair": "Mn–Mn", "distance_Å": 6.36, "neighbours": 2, "spins": "parallel", "J_meV": 15.9}, {"pair": "Mn–Mn", "distance_Å": 6.36, "neighbours": 2, "spins": "parallel", "J_meV": -5.9}, {"pair": "Mn–Mn", "distance_Å": 8.17, "neighbours": 4, "spins": "parallel", "J_meV": 15.2}, {"pair": "Mn–Mn", "distance_Å": 8.17, "neighbours": 4, "spins": "parallel", "J_meV": 2.7}, {"pair": "Mn–Mn", "distance_Å": 9.98, "neighbours": 4, "spins": "opposed", "J_meV": 14.7}, {"pair": "Mn–Mn", "distance_Å": 9.98, "neighbours": 2, "spins": "opposed", "J_meV": 2.8}, {"pair": "Mn–Mn", "distance_Å": 9.98, "neighbours": 2, "spins": "opposed", "J_meV": -0.9}]}, "structure": {"cell": {"a": 9, "c": 5.128}, "sites": [["Th", "2a", 0, 0, 0], ["Mn", "8f", 0.25, 0.25, 0.25], ["Al", "8i", 0.3463, 0, 0], ["Al", "8j", 0.2747, 0.5, 0]], "relaxed_in": "r²SCAN", "starting_structure": "a calculated one from the Materials Project"}, "ground_state": {"method": "r²SCAN", "program": "dft", "energy_above_hull_meV_per_atom": 0, "magnetic_order": "antiferromagnetic"}, "notes_on_the_results": {"notes": ["With all its spins parallel, the crystal lies 8.0 meV per spin above this order in r²SCAN, which is far more than in the model. So its spins don't follow the model, and none of these values can be relied on.", "In this calculation it is a metal.", "All of one atom's couplings add up to: Mn +106 meV. In such a sum each counts as positive where it favours this order. The model fades them out between 12 and 24 Å, and each sum is of the faded ones, though the chief couplings are given whole. In the model, parallel spins lie 138 meV per spin below this order, with the structure held.", "Cooled in UppASD, the model ends in another collinear order, 140 meV per spin below this order. That gain is 72.2% of the cooled state's energy. In that state the Mn–Mn pairs at 2.56 Å that are opposed in this order have a mean cosine of +1.00, and the Mn–Mn pairs at 4.50 Å that are opposed in this order have a mean cosine of +1.00.", "In a classical Monte Carlo (UppASD) the cooled state orders at 1330 K, against 1480 K in mean field. Since that state isn't the collinear order that was calculated, neither of its temperatures is given as a value. Couplings from small turns may not hold so far from the calculated order, so they suggest only that turning some spins would lower it.", "The response is on a k-mesh of 250 points, with a smearing of 0.1 eV.", "A metal's distant couplings converge slowly. In our test on 142 metals of up to 16 atoms, by the force theorem, a k-mesh 1.5 times as fine, with the couplings faded out by 36 Å, changed the mean-field temperature by a median 1%. It changed those stiffnesses and magnon speeds that we would give as values by a median 3%, and one in ten by over 14%, and it reversed the order's stability against small turns in 9 of the metals."]}, "run_times": {"this_property": ["r²SCAN single point (26 atoms, 54 k-points, spin-polarised, light settings): 22 s on 4 vCPUs (AMD EPYC).", "r²SCAN single point with exchange couplings (26 atoms, 250 k-points, spin-polarised): 32 min on 16 vCPUs (Intel Xeon).", "UppASD, classical Heisenberg Monte Carlo temperature scan with the model's ground state (8 spins and 4,456 couplings per cell, supercells of some thousands of spins): 8.7 min on 4 vCPUs (AMD EPYC).", "Together these used 9.2 vCPU-hours."]}}